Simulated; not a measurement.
{"formula": "Ca2W3O8", "space_group": "Cm", "property": "surface energy and band edges", "of": {"face": "(1 1 -1)", "terminations": ["half a plane of O, with W at 0.10 Å beneath it as cut", "half a plane of O, with Ca at 0.60 Å beneath it as cut"]}, "method": {"name": "r²SCAN+U (U = 3 eV on W) on a slab", "program": "dft"}, "notes": ["The cut leaves half of one plane on each side, and a face that ends in a whole plane can have very different values.", "The slab's two sides differ, so its energy and stress are their means, and any pair of numbers is in the order of the terminations.", "With a U, the d or f electrons at a face may have several states, and no other was sought.", "The slab is bare and stoichiometric. A learned potential (PET-OMat) chose its cut.", "The values leave out spin–orbit coupling.", "The remaining notes are on the crystal's structure and ground state.", "A U works against bonds between atoms of Mo or W, and favours moments in their place. There are such bonds in this crystal, whose energy above the hull may therefore be much too high, unless the competing phases have them too.", "In our tests on oxides, the gap in r²SCAN with a U missed measured ones by 0.5 eV on average, and was about as often too wide as too narrow."], "caution": "Some of these results are doubtful; see the notes after them.", "structure": {"cell": {"a": 11.528, "b": 5.834, "c": 5.065, "beta": 105.64}, "sites": [["Ca", "2a", 0, 0, 0], ["Ca", "2a", 0.4416, 0, 0.3269], ["W", "2a", 0.714, 0, 0.0996], ["W", "4b", 0.2142, 0.2694, 0.6687], ["O", "2a", 0.1162, 0, 0.7185], ["O", "2a", 0.3082, 0, 0.5777], ["O", "2a", 0.5797, 0, 0.7378], ["O", "2a", 0.8195, 0, 0.5308], ["O", "4b", 0.117, 0.2771, 0.2647], ["O", "4b", 0.3333, 0.2698, 0.0352]], "relaxed_in": "r²SCAN+U (U = 3 eV on W)", "starting_structure": "a calculated one from the Open Quantum Materials Database", "slab": {"atoms": 130, "thickness_A": 19.0, "surface_cell": {"a": 7.19, "b": 12.92, "gamma": 68.7}}}, "values": {"mean_surface_energy_J_per_m2": null, "ionisation_energy_eV": null, "electron_affinity_eV": null}, "ground_state": {"method": "r²SCAN+U", "program": "dft", "energy_above_hull_meV_per_atom": 170, "magnetic_order": "none"}, "notes_on_the_results": {"notes": ["Those differ slightly, which adds to the error of any difference between the runs, and can by itself fail a check.", "As cut, the slab has an electric field inside, from a polar cut or from charge that passes between its sides, and it wasn't relaxed. Another termination of this face needn't have one. Such a field tilts a slab's levels, and makes its energy depend on its thickness. So its figures are unreliable, and none is given as a value.", "The cut breaks 10.4 W–O (2.01 to 2.15 Å), 8.1 Ca–O (2.24 to 2.39 Å) and 4.6 W–W (2.56 to 2.69 Å) bonds per nm², for the two new faces together.", "The remaining notes are on the crystal's structure and ground state.", "The lowest calculated mixture of competing phases rests on the fitted energy of W, with which that metal's compounds are usually off by 0.1 eV for each of its atoms, and seldom by over 0.3. Alloys and other metal-rich compounds of W are left out in r²SCAN+U, and one of them might lower the mixture."], "on_the_method": {"known_error": "None applies, since it gives no value."}}, "run_times": {"this_property": ["The learned potential PET-OMat, first guess at the structure, which DFT may not use (13 atoms): 9 s on 4 vCPUs (AMD EPYC).", "The learned potential PET-OMat, screening and relaxations of candidate slabs, 6 runs (at most 128 atoms): from 84 s (1 face) to 14 min (16 faces) on 16 vCPUs, summing to 30 min.", "r²SCAN+U single point, 21 runs: from 8 s (26 atoms, 42 k-points) to 8.2 min (117 atoms, 40 k-points, cell with vacuum) on 16 vCPUs, summing to 51 min.", "r²SCAN+U single point, 5 runs (13 atoms): from 11 s (96 k-points) to 25 s (136 k-points) on 4 vCPUs (AMD EPYC), summing to 80 s.", "r²SCAN+U single point (117 atoms, 40 k-points, cell with vacuum): 27 min on 32 vCPUs (AMD EPYC).", "r²SCAN+U relaxation in a fixed cell, 4 runs (3 k-points, cell with vacuum): from 2.1 min (104 atoms, 11 steps) to 3.6 min (156 atoms, 11 steps) on 16 vCPUs (AMD EPYC), summing to 13 min.", "r²SCAN+U single point with band energies, 2 runs (156 atoms, 8 k-points, bands at 17 k-points, cell with vacuum): 6.4 to 7.2 min each on 16 vCPUs (AMD EPYC).", "r²SCAN+U single point with band energies, 2 runs (13 atoms, bands at 1 k-point): 7 s (48 k-points) and 8 s (60 k-points) on 4 vCPUs (AMD EPYC).", "HSE06 single point with band energies (13 atoms, 60 k-points, bands at 5 k-points): 21 s on 16 vCPUs (AMD EPYC).", "HSE06 single point, 2 runs (104 atoms, 2 k-points, cell with vacuum): 1.9 to 2.3 min each on 16 vCPUs (AMD EPYC).", "Together these used 44 vCPU-hours.", "These runs were for 8 cuts of its faces together."]}}